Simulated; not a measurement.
{"series": "W in place of Si at the grain boundaries of NiSi2 (fluorite)", "what_changes": "the boundary", "about": "These values are gathered from the members' own records, and the series may have further members that aren't given here. A pair of members is compared in the methods that have both. The methods disagree on it if two put it in opposite orders, each by more than any stated margin, and it's otherwise too close to tell if one is within that margin. Signs are counted likewise. A percentage is null where the mean size is within the margin. Agreement between methods doesn't show that they're right.", "quantities": [{"quantity": "segregation energy, in eV: the guest's lowest form at the boundary less its lowest in the bulk, so negative where it's bound", "methods_and_checks": ["r²SCAN relaxations, from a learned potential's search, with the other methods as single points on those structures, scaled to their own lattices. They're at 0 K, with one guest in a small periodic cell. A guest is kept to its named sort of site, in the bulk too, though it may prefer another. In our tests on 6 cases in conducting compounds, twice the area moved the lowest segregation energy by 0.03 eV on average (3% of the mean size, and at most 0.05 eV), and the change in the work of separation by 0.02 eV on average (2% of the mean size, and at most 0.03 eV). Harder searches on other potentials found a form over 0.05 eV lower, in the bulk or at the boundary, in 1 of 20 random cases, and on the faces in 1 of 20. The wider cells were of NiAl, RuAl and TiN, the searches were in those, ZrN and TaN, and neither had a silicide or an antisite. Too few measurements could be compared to pass or fail our segregation energies in conducting compounds. Against the only one, a loosely measured free energy in NiAl, r²SCAN bound the guest too strongly, by 438% of the measured size."], "members": [{"member": "Σ11 (113)[1-10] symmetric tilt boundary", "r²SCAN": -0.75, "PBEsol": -0.83, "RPBE": -0.69}, {"member": "Σ5 (310)[001] symmetric tilt boundary", "r²SCAN": -0.72, "PBEsol": -0.78, "RPBE": -0.79}], "agreement": {"margin": 0.05, "all methods": {"on_each_member's_sign": {"agree": 2, "disagree": 0}, "on_each_pair's_order": {"agree": 0, "disagree": 0, "too_close_to_tell": 1}}, "PBEsol against r²SCAN": {"on_each_member's_sign": {"agree": 2, "disagree": 0}, "on_each_pair's_order": {"agree": 0, "disagree": 0, "too_close_to_tell": 1}, "mean_difference": -0.07, "mean_absolute_difference_as_percent_of_the_mean_size": 9.5, "mean_absolute_difference_in_changes_between_members_as_percent_of_their_mean_size": null}, "RPBE against r²SCAN": {"on_each_member's_sign": {"agree": 2, "disagree": 0}, "on_each_pair's_order": {"agree": 0, "disagree": 0, "too_close_to_tell": 1}, "mean_difference": -0.005, "mean_absolute_difference_as_percent_of_the_mean_size": 8.8, "mean_absolute_difference_in_changes_between_members_as_percent_of_their_mean_size": null}}}, {"quantity": "change in the ideal work of separation, in eV for each guest, when the boundary is parted into two free faces, with the guest in its lowest form on or just under either face", "methods_and_checks": ["r²SCAN relaxations, from a learned potential's search, with the other methods as single points on those structures, scaled to their own lattices. They're at 0 K, with one guest in a small periodic cell. A guest is kept to its named sort of site, in the bulk too, though it may prefer another. In our tests on 6 cases in conducting compounds, twice the area moved the lowest segregation energy by 0.03 eV on average (3% of the mean size, and at most 0.05 eV), and the change in the work of separation by 0.02 eV on average (2% of the mean size, and at most 0.03 eV). Harder searches on other potentials found a form over 0.05 eV lower, in the bulk or at the boundary, in 1 of 20 random cases, and on the faces in 1 of 20. The wider cells were of NiAl, RuAl and TiN, the searches were in those, ZrN and TaN, and neither had a silicide or an antisite. Too few measurements could be compared to pass or fail our changes to cohesion in conducting compounds. r²SCAN had the right sign for 0 of 2 guests that mechanical tests find to strengthen NiAl's boundaries, or for 2 of 2 with the guest left where the cut finds it. No other compound was checked."], "members": [{"member": "Σ11 (113)[1-10] symmetric tilt boundary", "r²SCAN": 1.35, "PBEsol": 1.18, "RPBE": 0.98}, {"member": "Σ5 (310)[001] symmetric tilt boundary", "note": "A form that counts on the faces moves three or more of the host's atoms by over 0.6 Å in this narrow cell, so its energy may depend on the coverage. So its faces are metastable, and the value of a guest that disturbs them is unsure by up to about 0.9 eV. "}]}]}